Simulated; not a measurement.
{"material": "amorphous Hf₀.₇Ta₀.₃O₂.₁₅ on monolayer MoSe₂", "family": "amorphous insulators on monolayer channels", "design": {"channel": "MoSe2", "host": "Hf", "guest": "Ta", "share": 0.3, "nitrogen": 0}, "what": "one periodic stack of amorphous Hf₀.₇Ta₀.₃O₂.₁₅ and monolayer MoSe₂, with two interfaces", "formula": "Hf28Mo12Ta12H8O90Se24", "method": "A stack is periodic, with one perfect trigonal prismatic sheet of 12 formula units between the two faces of a film of the insulator. The film was melted and quenched alone by the learned potential PET-MAD, with every mass set to 25 u, and four hydrogens on each face, which extra anions balance (two H₂O in an oxide). Restraints kept it within 21 Å, the anions apart, and each hydrogen on an anion near its face. That potential, with D3's dispersion, laid the sheet on the film and set the stack's height. Then r²SCAN+rVV10 relaxed its atoms for up to about eight steps at Γ, and r²SCAN at one other k-point lined up the sheet and the film's middle by the potentials at their atoms. The insulator's edges are medians over 6 cells of the glass alone, which PET-MAD quenched and r²SCAN relaxed. They are from PBE0 with 1/ε∞ of exact exchange, in one snapshot of PET-MAD's zero-point and 300 K vibrations. The sheet is cut from the 2H crystal, as r²SCAN+rVV10 relaxes that. Its edges are the free sheet's in HSE06, each moved as spin–orbit coupling moves r²SCAN's. The code is our DFT code, but for the crystal, the spin–orbit shifts and the glass's ε∞, which are VASP's.", "check_against_measurements": {"summary": "This method failed its check, against 20 barriers for holes by photoemission on MoS₂ and WS₂ of one or more layers. A change of insulator was 1.31 eV off (root mean square), where 0.5 was allowed and predicting no change gives 1.28. The values were 1.0 eV off, and the worst, one each of TiO₂ and ZnO, 2.5 eV. Three changes of channel on silica were 0.95 eV off, against 0.57. Six conduction edges by internal photoemission were from 0.4 eV too low to 1.4 eV too high. These figures are from before hydrogen was tethered to the anions in the melt. The channel's gap, which the barrier for electrons subtracts, is unchecked, as are the density, the permittivity and the bonds.", "properties": {}}, "caveats": ["The barriers rest on the dipoles of the film's faces, which the potential and the assumed amount of hydrogen set, and the standard errors leave that out. The potential feels no long-range field, and nothing keeps a film unpolarised. So a stack's barriers are for the film's middle, between faces whose own can differ by 2 eV. An insulator that is grown on a sheet may meet it quite differently, and its screening of the sheet's gap isn't included.", "A stack has a gap if r²SCAN gives it over 0.3 eV at its one k-point. The others are averaged in, and the mean is unsound if they are the majority.", "By our own rule, a cell is partly crystallised if its cations' strongest Bragg peak is over half a perfect crystal's. Glassy ones have 0.15 to 0.4 of it, and some lie between.", "The hybrid's gaps of these glasses can miss those of real films by about 2 eV either way. Silica's is 9.9 eV against a measured 8.9 (Afanas'ev and Stesmans, 2000).", "The quick quench leaves defects in some films, such as molecules of water, or silicon with under four anions."], "this_stack": {"electron_barrier_ev": 0.919, "hole_barrier_ev": 3.052, "r2scan_gap_at_one_k_point_ev": 2.001}, "mean_of_all_stacks": {"electron_barrier_ev": 1.272, "hole_barrier_ev": 2.693, "percent_with_a_gap": 100.0}, "partly_crystallised": false, "strongest_bragg_peak_of_the_cations": 0.263, "closest_pair_across_without_hydrogen": {"atoms": "Se–O", "angstrom": 2.99}, "hydrogens_on_no_anion": 0, "oxygens_with_two_or_more_hydrogens": 2, "quench_ps": 13.8, "structure_from_learned_potential": {"lattice_angstrom": [[11.46, 0.0, 0.0], [-5.73, 9.924, 0.0], [0.0, 0.0, 26.741]], "sites_fractional": [["Mo", 0.1725, 0.6907, 0.0595], ["Se", 0.8411, 0.3603, 0.9991], ["Se", 0.8398, 0.3585, 0.1216], ["Mo", 0.3397, 0.0244, 0.0595], ["Se", 0.0066, 0.6912, 0.9974], ["Se", 0.0064, 0.6919, 0.1214], ["Mo", 0.1732, 0.1908, 0.0593], ["Se", 0.8402, 0.8584, 0.9971], ["Se", 0.8385, 0.8564, 0.1211], ["Mo", 0.3384, 0.5236, 0.0588], ["Se", 0.0061, 0.1915, 0.9981], ["Se", 0.0066, 0.1906, 0.1215], ["Mo", 0.5055, 0.8575, 0.0592], ["Se", 0.1717, 0.5238, 0.9973], ["Se", 0.174, 0.5251, 0.1215], ["Mo", 0.5071, 0.3585, 0.0592], ["Se", 0.1734, 0.0245, 0.9973], ["Se", 0.1722, 0.0237, 0.1208], ["Mo", 0.6727, 0.6914, 0.0586], ["Se", 0.3394, 0.3566, 0.9971], ["Se", 0.3404, 0.3583, 0.1209], ["Mo", 0.8397, 0.0238, 0.0596], ["Se", 0.5051, 0.6908, 0.9969], ["Se", 0.5048, 0.6903, 0.1197], ["Mo", 0.6737, 0.1909, 0.0597], ["Se", 0.3387, 0.8576, 0.9975], ["Se", 0.3395, 0.8578, 0.1214], ["Mo", 0.8403, 0.5264, 0.0596], ["Se", 0.5072, 0.1909, 0.9976], ["Se", 0.508, 0.1923, 0.1209], ["Mo", 0.0062, 0.8575, 0.0591], ["Se", 0.6733, 0.5246, 0.9971], ["Se", 0.6733, 0.5268, 0.1203], ["Mo", 0.0075, 0.3585, 0.06], ["Se", 0.6732, 0.024, 0.9978], ["Se", 0.6727, 0.0233, 0.1215], ["O", 0.3147, 0.6611, 0.5766], ["Hf", 0.2248, 0.5103, 0.6321], ["Hf", 0.6263, 0.0303, 0.3218], ["O", 0.7997, 0.2044, 0.9005], ["O", 0.8489, 0.8294, 0.6662], ["O", 0.2219, 0.0945, 0.6308], ["O", 0.9773, 0.5006, 0.4852], ["O", 0.4884, 0.9321, 0.6873], ["Hf", 0.6865, 0.3693, 0.6901], ["O", 0.6235, 0.6364, 0.7267], ["Hf", 0.4597, 0.8181, 0.5368], ["O", 0.3828, 0.9768, 0.6044], ["O", 0.7374, 0.9581, 0.7422], ["Hf", 0.9388, 0.0234, 0.7652], ["O", 0.3036, 0.8908, 0.4166], ["O", 0.6126, 0.701, 0.2209], ["O", 0.4576, 0.8201, 0.7735], ["O", 0.0952, 0.3776, 0.6887], ["O", 0.4984, 0.3518, 0.6999], ["Hf", 0.2535, 0.4734, 0.3273], ["O", 0.1655, 0.4372, 0.5025], ["Ta", 0.9033, 0.2484, 0.6833], ["Hf", 0.9275, 0.7455, 0.3983], ["Hf", 0.9506, 0.0047, 0.4574], ["O", 0.6974, 0.3683, 0.313], ["Hf", 0.2581, 0.9915, 0.4681], ["O", 0.9806, 0.6882, 0.721], ["Ta", 0.2052, 0.9102, 0.5818], ["O", 0.253, 0.0474, 0.3535], ["O", 0.9497, 0.1027, 0.6876], ["Ta", 0.5954, 0.9824, 0.7507], ["O", 0.7636, 0.4892, 0.7517], ["O", 0.6244, 0.9112, 0.3822], ["Hf", 0.0851, 0.8609, 0.7722], ["Hf", 0.1542, 0.6137, 0.5292], ["O", 0.0793, 0.7162, 0.567], ["O", 0.1711, 0.3359, 0.592], ["Hf", 0.3946, 0.2688, 0.6291], ["O", 0.5167, 0.3237, 0.4045], ["O", 0.3227, 0.6382, 0.3728], ["O", 0.8282, 0.151, 0.3166], ["O", 0.0726, 0.9919, 0.8189], ["O", 0.6167, 0.1422, 0.3887], ["O", 0.5767, 0.5981, 0.3205], ["Ta", 0.8422, 0.2198, 0.8319], ["O", 0.7768, 0.5569, 0.6574], ["O", 0.8792, 0.0789, 0.8273], ["Hf", 0.2894, 0.7339, 0.7246], ["O", 0.6885, 0.3364, 0.4733], ["O", 0.5641, 0.2428, 0.6288], ["O", 0.8731, 0.7097, 0.4853], ["O", 0.0675, 0.927, 0.4356], ["O", 0.5402, 0.6781, 0.427], ["O", 0.3498, 0.1204, 0.2252], ["O", 0.1481, 0.19, 0.8857], ["Hf", 0.4387, 0.4998, 0.7142], ["O", 0.8736, 0.8143, 0.7672], ["Hf", 0.9816, 0.3234, 0.4647], ["O", 0.8013, 0.8328, 0.4228], ["O", 0.1255, 0.3992, 0.4104], ["O", 0.0806, 0.9901, 0.7197], ["O", 0.8015, 0.1828, 0.502], ["Hf", 0.6761, 0.713, 0.4836], ["O", 0.3255, 0.6878, 0.4737], ["O", 0.1438, 0.2532, 0.3386], ["O", 0.0198, 0.1713, 0.5061], ["O", 0.8842, 0.4102, 0.6699], ["O", 0.0814, 0.7467, 0.3607], ["O", 0.0587, 0.4941, 0.5903], ["O", 0.3632, 0.6194, 0.6895], ["O", 0.1673, 0.6597, 0.6628], ["Hf", 0.9792, 0.5995, 0.6307], ["O", 0.8161, 0.5481, 0.411], ["Ta", 0.8022, 0.6902, 0.712], ["O", 0.2137, 0.8744, 0.2688], ["O", 0.5665, 0.4223, 0.2237], ["O", 0.8638, 0.4041, 0.8251], ["Hf", 0.434, 0.8156, 0.409], ["O", 0.8732, 0.3232, 0.4009], ["Hf", 0.8277, 0.0701, 0.5582], ["Hf", 0.3161, 0.5206, 0.4406], ["O", 0.6163, 0.9739, 0.5743], ["Hf", 0.3215, 0.2472, 0.3711], ["O", 0.4147, 0.2902, 0.3068], ["Ta", 0.5247, 0.5477, 0.2543], ["Ta", 0.8175, 0.5272, 0.4996], ["O", 0.1201, 0.5613, 0.7621], ["O", 0.6351, 0.5174, 0.4982], ["Ta", 0.2468, 0.8882, 0.341], ["Ta", 0.0237, 0.9909, 0.6518], ["O", 0.3743, 0.4204, 0.4849], ["Hf", 0.5434, 0.2693, 0.2669], ["O", 0.0603, 0.8426, 0.6316], ["Ta", 0.1272, 0.3741, 0.771], ["O", 0.6853, 0.1761, 0.7008], ["O", 0.0549, 0.3458, 0.8352], ["O", 0.802, 0.1635, 0.621], ["O", 0.8359, 0.5178, 0.5662], ["O", 0.9403, 0.1379, 0.4142], ["O", 0.4153, 0.8902, 0.3369], ["O", 0.4591, 0.1241, 0.4874], ["Hf", 0.6758, 0.7717, 0.3571], ["Hf", 0.6283, 0.1299, 0.4625], ["O", 0.5603, 0.1046, 0.2702], ["O", 0.8034, 0.9193, 0.5102], ["Hf", 0.4856, 0.3203, 0.4807], ["O", 0.2523, 0.8721, 0.7515], ["Hf", 0.2154, 0.2901, 0.5308], ["Ta", 0.9781, 0.2635, 0.3539], ["O", 0.1706, 0.008, 0.5337], ["O", 0.1099, 0.2081, 0.7651], ["O", 0.0621, 0.4228, 0.3155], ["O", 0.9597, 0.0392, 0.5947], ["O", 0.3167, 0.462, 0.7722], ["O", 0.0051, 0.6933, 0.8198], ["O", 0.5379, 0.9321, 0.4731], ["O", 0.3879, 0.2797, 0.5543], ["Ta", 0.9451, 0.5467, 0.7802], ["Hf", 0.7097, 0.3609, 0.3841], ["O", 0.2823, 0.1804, 0.4498], ["Hf", 0.5775, 0.0706, 0.6333], ["O", 0.8467, 0.7757, 0.3396], ["O", 0.2766, 0.8535, 0.5202], ["O", 0.5546, 0.7193, 0.5324], ["O", 0.6621, 0.1153, 0.8031], ["O", 0.6541, 0.873, 0.2941], ["O", 0.3586, 0.4354, 0.3807], ["O", 0.3405, 0.5008, 0.2611], ["O", 0.371, 0.4294, 0.6448], ["O", 0.9084, 0.2653, 0.7547], ["H", 0.6489, 0.8316, 0.261], ["H", 0.2834, 0.1472, 0.226], ["H", 0.3046, 0.0257, 0.2374], ["H", 0.1345, 0.8071, 0.2524], ["H", 0.1195, 0.0702, 0.8414], ["H", 0.0678, 0.1322, 0.9046], ["H", 0.1245, 0.251, 0.869], ["H", 0.7907, 0.2708, 0.9198]]}, "structure_after_r2scan": {"lattice_angstrom": [[11.46, 0.0, 0.0], [-5.73, 9.924, 0.0], [0.0, 0.0, 26.741]], "sites_fractional": [["Mo", 0.1817, 0.7334, 0.0619], ["Se", 0.8491, 0.4008, 1.0], ["Se", 0.8485, 0.4003, 0.1238], ["Mo", 0.3489, 0.0667, 0.0619], ["Se", 0.0154, 0.7338, 0.9996], ["Se", 0.0147, 0.7331, 0.1241], ["Mo", 0.1823, 0.2339, 0.062], ["Se", 0.8488, 0.9004, 0.9993], ["Se", 0.8473, 0.899, 0.124], ["Mo", 0.3485, 0.5668, 0.0617], ["Se", 0.0157, 0.2331, 0.9998], ["Se", 0.0151, 0.2333, 0.1241], ["Mo", 0.5142, 0.8998, 0.0616], ["Se", 0.182, 0.5669, 0.9996], ["Se", 0.182, 0.5666, 0.1241], ["Mo", 0.5166, 0.4009, 0.0618], ["Se", 0.1818, 0.0666, 0.0], ["Se", 0.181, 0.0662, 0.1236], ["Mo", 0.6814, 0.7337, 0.0612], ["Se", 0.349, 0.4, 0.9997], ["Se", 0.3501, 0.4009, 0.1242], ["Mo", 0.8485, 0.0663, 0.0618], ["Se", 0.5141, 0.7332, 0.9992], ["Se", 0.5149, 0.7342, 0.1233], ["Mo", 0.6824, 0.2327, 0.0615], ["Se", 0.3478, 0.9, 0.9996], ["Se", 0.3484, 0.9, 0.1242], ["Mo", 0.8484, 0.5675, 0.0615], ["Se", 0.5156, 0.2333, 0.9996], ["Se", 0.5176, 0.2342, 0.1234], ["Mo", 0.0144, 0.8996, 0.0618], ["Se", 0.6819, 0.5671, 0.9991], ["Se", 0.6829, 0.5689, 0.1235], ["Mo", 0.0158, 0.4001, 0.0618], ["Se", 0.6811, 0.0647, 0.9999], ["Se", 0.6816, 0.066, 0.124], ["O", 0.3114, 0.6487, 0.5756], ["Hf", 0.2241, 0.5002, 0.6311], ["Hf", 0.6204, 0.015, 0.3203], ["O", 0.8115, 0.2181, 0.9003], ["O", 0.8465, 0.8189, 0.664], ["O", 0.22, 0.0834, 0.6297], ["O", 0.9744, 0.4883, 0.4843], ["O", 0.4838, 0.9195, 0.6874], ["Hf", 0.6848, 0.3611, 0.6888], ["O", 0.6211, 0.6298, 0.7244], ["Hf", 0.456, 0.8088, 0.5366], ["O", 0.3813, 0.9621, 0.6033], ["O", 0.735, 0.9476, 0.7426], ["Hf", 0.9377, 0.0164, 0.7652], ["O", 0.3007, 0.8795, 0.4158], ["O", 0.5929, 0.6798, 0.2234], ["O", 0.4567, 0.8133, 0.7736], ["O", 0.0939, 0.3668, 0.6873], ["O", 0.4978, 0.3439, 0.6987], ["Hf", 0.2443, 0.4605, 0.3282], ["O", 0.1619, 0.4243, 0.5019], ["Ta", 0.9013, 0.2377, 0.6828], ["Hf", 0.9244, 0.732, 0.398], ["Hf", 0.9466, 0.9906, 0.4571], ["O", 0.6913, 0.3539, 0.3119], ["Hf", 0.2556, 0.9803, 0.4669], ["O", 0.9802, 0.6798, 0.7178], ["Ta", 0.2033, 0.8994, 0.5805], ["O", 0.2547, 0.0381, 0.3502], ["O", 0.9467, 0.0919, 0.6866], ["Ta", 0.5957, 0.9759, 0.7515], ["O", 0.7616, 0.4867, 0.7491], ["O", 0.6213, 0.8991, 0.382], ["Hf", 0.0852, 0.8538, 0.7708], ["Hf", 0.151, 0.6004, 0.5282], ["O", 0.0794, 0.7054, 0.5664], ["O", 0.1709, 0.3259, 0.5907], ["Hf", 0.3924, 0.2579, 0.6282], ["O", 0.5142, 0.314, 0.4035], ["O", 0.3173, 0.6258, 0.3733], ["O", 0.8229, 0.1349, 0.316], ["O", 0.0727, 0.9837, 0.8176], ["O", 0.6101, 0.1288, 0.3872], ["O", 0.5694, 0.5831, 0.3219], ["Ta", 0.8447, 0.2155, 0.8319], ["O", 0.7746, 0.5471, 0.6553], ["O", 0.8808, 0.0735, 0.8273], ["Hf", 0.2972, 0.7333, 0.7212], ["O", 0.6844, 0.3236, 0.4729], ["O", 0.5609, 0.2302, 0.6287], ["O", 0.8737, 0.6987, 0.4844], ["O", 0.0649, 0.9157, 0.4343], ["O", 0.5352, 0.6662, 0.4271], ["O", 0.3364, 0.1023, 0.2311], ["O", 0.1594, 0.1894, 0.8827], ["Hf", 0.4373, 0.49, 0.713], ["O", 0.8732, 0.8048, 0.7652], ["Hf", 0.9784, 0.3111, 0.4642], ["O", 0.7976, 0.8197, 0.4227], ["O", 0.1204, 0.3863, 0.4098], ["O", 0.0776, 0.9807, 0.7184], ["O", 0.7978, 0.1706, 0.5014], ["Hf", 0.6711, 0.7016, 0.4833], ["O", 0.3218, 0.6762, 0.4736], ["O", 0.1377, 0.2388, 0.3389], ["O", 0.0161, 0.1582, 0.5054], ["O", 0.8835, 0.4023, 0.671], ["O", 0.0796, 0.7348, 0.3618], ["O", 0.0562, 0.482, 0.59], ["O", 0.3637, 0.6105, 0.688], ["O", 0.168, 0.6522, 0.6612], ["Hf", 0.9783, 0.5901, 0.6298], ["O", 0.8134, 0.5339, 0.4107], ["Ta", 0.7988, 0.6798, 0.7107], ["O", 0.2093, 0.852, 0.269], ["O", 0.566, 0.4112, 0.2231], ["O", 0.8621, 0.3949, 0.8186], ["Hf", 0.4312, 0.8034, 0.4089], ["O", 0.8657, 0.3057, 0.4011], ["Hf", 0.8236, 0.0584, 0.5573], ["Hf", 0.3118, 0.5079, 0.4405], ["O", 0.614, 0.9612, 0.5747], ["Hf", 0.3191, 0.2364, 0.3698], ["O", 0.4164, 0.2879, 0.3059], ["Ta", 0.5131, 0.5257, 0.2564], ["Ta", 0.8146, 0.5152, 0.4982], ["O", 0.1203, 0.5519, 0.7596], ["O", 0.6326, 0.507, 0.4968], ["Ta", 0.2437, 0.8754, 0.3403], ["Ta", 0.0198, 0.9794, 0.6505], ["O", 0.3711, 0.4076, 0.4843], ["Hf", 0.5384, 0.2559, 0.2649], ["O", 0.0583, 0.8322, 0.6301], ["Ta", 0.1279, 0.3666, 0.769], ["O", 0.6829, 0.1646, 0.7005], ["O", 0.0547, 0.3387, 0.8329], ["O", 0.7994, 0.1545, 0.6203], ["O", 0.8349, 0.5066, 0.5648], ["O", 0.9374, 0.1235, 0.4139], ["O", 0.4115, 0.8755, 0.3368], ["O", 0.4563, 0.1129, 0.4856], ["Hf", 0.672, 0.7585, 0.3563], ["Hf", 0.626, 0.1189, 0.4609], ["O", 0.556, 0.0909, 0.2693], ["O", 0.7991, 0.9068, 0.5101], ["Hf", 0.4832, 0.3092, 0.4797], ["O", 0.2512, 0.8645, 0.7489], ["Hf", 0.2121, 0.2765, 0.5298], ["Ta", 0.9715, 0.2477, 0.3535], ["O", 0.1682, 0.9978, 0.5325], ["O", 0.1091, 0.1995, 0.7635], ["O", 0.0527, 0.4077, 0.3159], ["O", 0.9585, 0.0313, 0.5937], ["O", 0.3166, 0.4523, 0.7711], ["O", 0.006, 0.6846, 0.8168], ["O", 0.5351, 0.9217, 0.4729], ["O", 0.3863, 0.2675, 0.5537], ["Ta", 0.9474, 0.5411, 0.7757], ["Hf", 0.7044, 0.3475, 0.3825], ["O", 0.2798, 0.169, 0.4482], ["Hf", 0.5752, 0.0586, 0.6331], ["O", 0.8419, 0.76, 0.3396], ["O", 0.2741, 0.8436, 0.5187], ["O", 0.5497, 0.7085, 0.5316], ["O", 0.6622, 0.1058, 0.8042], ["O", 0.6502, 0.8586, 0.2935], ["O", 0.3515, 0.4216, 0.3809], ["O", 0.3294, 0.4806, 0.2628], ["O", 0.368, 0.4181, 0.6439], ["O", 0.9068, 0.2513, 0.7535], ["H", 0.6322, 0.8077, 0.2613], ["H", 0.2646, 0.1216, 0.2367], ["H", 0.2973, 0.0056, 0.2388], ["H", 0.1443, 0.7765, 0.2496], ["H", 0.1161, 0.06, 0.8414], ["H", 0.1086, 0.1506, 0.913], ["H", 0.1228, 0.2436, 0.8692], ["H", 0.8121, 0.2891, 0.9201]]}, "definitions": "The barrier for holes is the channel's valence edge less the insulator's, and that for electrons is the insulator's conduction edge less the channel's. By our own rule, the glass's valence edge passes over one filled level for every 20 anions, which in oxides usually puts it 0.2 to 0.7 eV under the highest, and with nitrogen can put it further. Its conduction edge passes over up to as many empty levels that are spread over fewer than ten atoms.", "run_times": ["r²SCAN and HSE06 on the channel in our DFT code, 2 runs (3 to 12 atoms): 10 to 58 s each on 16 vCPUs (AMD EPYC).", "melt, quench and vibrations of the glass with PET-MAD, 6 runs (104 atoms): 1,465 to 3,469 s each on 4 vCPUs (AMD EPYC, Intel Xeon).", "r²SCAN relaxation of the glass in our DFT code, 6 runs (104 atoms): 164 to 480 s each on 16 vCPUs (AMD EPYC).", "levels of the glass in our DFT code, once with HSE06 and twice with dielectric-dependent PBE0, 6 runs (104 atoms): 425 to 805 s each on 16 vCPUs (AMD EPYC, Intel Xeon).", "melt and quench of the film with PET-MAD, 16 runs (138 atoms): 1,386 to 2,705 s each on 4 vCPUs (AMD EPYC, Intel Xeon).", "relaxation of the sheet on the film with PET-MAD and D3, 16 runs (174 atoms): 531 to 1,903 s each on 4 vCPUs (AMD EPYC).", "r²SCAN+rVV10 relaxation of the stack in our DFT code, 16 runs (174 atoms): 108 to 209 s each on 16 vCPUs (AMD EPYC, Intel Xeon)."]}